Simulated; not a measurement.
{"formula": "C3H5N3O4S", "space_group": "P-1", "property": "relaxed structure and formation energy", "method": {"name": "r²SCAN+rVV10", "program": "dft", "known_error": "On molecular and organic crystals with hydrogen in our tests, none with a Hubbard U, it put 14 formation energies 0.1 eV per atom below their measured enthalpies, and made volumes 5% too small, on average. Its competing phases and elements may have used any of our builds. Put on one zero, their energies agreed within 0.13 meV per atom in nine of ten, but about one magnetic run in fifty ended in another state."}, "notes": ["The hull is built from a list of measured and predicted phases of these elements, in the same method. Most of those were relaxed by a learned potential and then loosely by DFT, which in a few left the potential's cell as it was.", "The formation energy leaves out zero-point energy, which matters with so much hydrogen, and in our tests those of compounds rich in N–H bonds lay 0.06 to 0.19 eV per atom below their measured enthalpies.", "The cohesive energy is relative to free atoms, and not to free molecules.", "An organic compound can lie far above the hull and still keep, since its bonds change only over high barriers.", "The groups are judged by their atoms' distances, and leave out bonds to metals.", "A label such as C1 counts that element's sites, in the structure's order.", "The formation energy is relative to graphite, H₂ molecules, O₂ molecules, N₂ molecules and orthorhombic S₈.", "Our list of phases has no other structure of this formula, so none was compared.", "In a crystal of molecules, the gap in r²SCAN+rVV10 was typically 35 to 45% narrower than by G₀W₀ in our tests."], "values": {"formation_energy_eV_per_atom": -0.456, "energy_above_hull_meV_per_atom": 290, "cohesive_energy_eV_per_atom": 4.43, "band_gap_eV": 4.97, "gap_is_direct": false, "least_direct_gap_eV": 5.0, "density_g_per_cm3": 1.89, "volume_Å3_per_atom": 9.82, "magnetic_order": "none", "covalent_groups_of_non_metals_per_formula_unit": {"C3H5N3O4S": 1}, "dimensions_of_bonding": 0, "is_polar": false, "nearest_neighbours_Å": {"H–N": 1.01, "C–H": 1.09, "C–O": 1.21, "C–N": 1.31, "O–N": 1.42, "O–S": 1.43}, "neighbours": {"C1 and C3": "1 O at 1.21 to 1.35 Å and 2 N at 1.31 to 1.44 Å", "C2": "3 H at 1.09 Å and 1 S at 1.75 Å", "H1, H2 and H5": "1 C at 1.09 Å", "H3": "1 N at 1.01 Å, facing 1 O at 1.95 Å (N–H···O 170°)", "H4": "1 N at 1.03 Å, facing 1 N at 1.92 Å (N–H···N 168°)", "O1 and O3": "1 S at 1.43 to 1.44 Å", "O2": "1 C at 1.21 Å", "O4": "1 C at 1.35 Å and 1 N at 1.42 Å (C–O–N 104°)", "N1": "1 O at 1.42 Å, 1 C at 1.44 Å (O–N–C 106°) and 1 S at 1.70 Å", "N2": "2 C at 1.32 and 1.36 Å (107° apart)", "N3": "2 H at 1.01 and 1.03 Å (122° apart) and 1 C at 1.31 Å", "S": "2 O at 1.43 and 1.44 Å (119° apart), 1 N at 1.70 Å and 1 C at 1.75 Å"}, "lowest_mixture_of_other_formulas": [{"formula": "C3H3O3N3", "space_group": "C2/c", "share_of_atoms": 0.625, "formation_energy_eV_per_atom": -0.711, "structure_is_from": "the Materials Project"}, {"formula": "NH4HCO3", "space_group": "Pccn", "share_of_atoms": 0.312, "formation_energy_eV_per_atom": -0.965, "structure_is_from": "the Materials Project"}, {"formula": "S", "share_of_atoms": 0.062}], "energy_above_that_mixture_meV_per_atom": 290}, "measured": ["Measured at 288 K: a = 5.449 Å, b = 7.905 Å, c = 8.716 Å, α = 108.17°, β = 99.13° and γ = 104.05° (Ra et al., Journal of the Chemical Society Perkin Transactions 2, 1999; COD 7212960). The relaxed volume is 6.0% smaller. In the measured cell, the relaxed fractional coordinates put every atom but H within 0.14 Å of its measured place, and every H within 0.32 Å. A measured place of H is often rough, above all where it was found with X-rays, which hardly see H and put it too near the atom that it is bonded to.", "Measured: volume 10.46 Å³/atom (288 K, diffraction)."], "structure": {"cell": {"a": 5.323, "b": 7.758, "c": 8.489, "alpha": 106.24, "beta": 100.96, "gamma": 103.7}, "sites": [["C", "2i", 0.0417, 0.1102, 0.3321], ["C", "2i", 0.2822, 0.7364, 0.2739], ["C", "2i", 0.4095, 0.2598, 0.2952], ["H", "2i", 0.2334, 0.7782, 0.3955], ["H", "2i", 0.2718, 0.5881, 0.2302], ["H", "2i", 0.2834, 0.6342, 0.7915], ["H", "2i", 0.3141, 0.4837, 0.5996], ["H", "2i", 0.4781, 0.8245, 0.2784], ["O", "2i", 0.0885, 0.7097, 0.9574], ["O", "2i", 0.1552, 0.9358, 0.6194], ["O", "2i", 0.2289, 0.3164, 0.8655], ["O", "2i", 0.3299, 0.0954, 0.1625], ["N", "2i", 0.0788, 0.9964, 0.1769], ["N", "2i", 0.2528, 0.2725, 0.3983], ["N", "2i", 0.3745, 0.6115, 0.6964], ["S", "2i", 0.0349, 0.7605, 0.1212]], "relaxed_in": "r²SCAN+rVV10", "before_relaxation": {"source": "a measured one from the Crystallography Open Database", "space_group": "P-1", "cell": {"a": 5.449, "b": 7.905, "c": 8.716, "alpha": 108.17, "beta": 99.13, "gamma": 104.05}, "sites": [["C", "2i", 0.0494, 0.1158, 0.3326], ["C", "2i", 0.2874, 0.7494, 0.267], ["C", "2i", 0.4065, 0.2612, 0.2919], ["H", "2i", 0.253, 0.781, 0.364], ["H", "2i", 0.272, 0.619, 0.229], ["H", "2i", 0.318, 0.632, 0.774], ["H", "2i", 0.332, 0.51, 0.624], ["H", "2i", 0.445, 0.82, 0.267], ["O", "2i", 0.0935, 0.7126, 0.9614], ["O", "2i", 0.1396, 0.9282, 0.6167], ["O", "2i", 0.2082, 0.3089, 0.8586], ["O", "2i", 0.3279, 0.0964, 0.1598], ["N", "2i", 0.0814, 0.9994, 0.1768], ["N", "2i", 0.2561, 0.2768, 0.3962], ["N", "2i", 0.3839, 0.6137, 0.7017], ["S", "2i", 0.0443, 0.7677, 0.1228]]}}, "notes_on_the_results": {"notes": ["DFT reaches this structure both by itself and after a learned potential has taken the relaxation's first steps. No distortion of lower symmetry was looked for, except any that an order of spins or orbitals brings, so the crystal may be unstable against one.", "Its volume ends 6% smaller than in the measured structure from which it began. The calculation leaves out thermal and zero-point expansion.", "The strongest bonds, judged by their lengths, form separate C₃H₅O₄N₃S groups, and the shortest contact between those is H–N at 1.92 Å. Between atoms other than H it is O–O at 2.91 Å.", "The relaxed crystal is itself among the listed phases, and the Materials Project or the COD lists a sample in its space group.", "No moments survive from a start with parallel spins.", "The band gap is indirect, from the zone-boundary point k = (0.5, 0, −0.5) to the zone-boundary point k = (0.5, 0, 0). The least direct gap lies at the zone-boundary point k = (0.5, 0, 0). Here k is in the reciprocal axes of the conventional cell."]}, "run_times": {"relaxation_and_ground_state": ["The learned potential PET-MAD, first guess at the structure, which DFT may not use (32 atoms): 21 s on 4 vCPUs (AMD EPYC).", "r²SCAN+rVV10 single point (32 atoms, 36 k-points, spin-polarised): 3 s on one H100 GPU.", "r²SCAN+rVV10 single point (32 atoms, 45 k-points, spin-polarised): 11 s on 16 vCPUs (AMD EPYC).", "r²SCAN+rVV10 relaxation, 3 runs (32 atoms): from 13 s (45 k-points, 2 steps) to 1.9 min (24 k-points, 13 steps) on 4 vCPUs, summing to 3.8 min.", "r²SCAN+rVV10 relaxation (32 atoms, 140 k-points, 2 steps): 15 s on 16 vCPUs (AMD EPYC).", "r²SCAN+rVV10 single point with band energies (32 atoms, 45 k-points, bands at 151 k-points): 15 s on 16 vCPUs (AMD EPYC).", "r²SCAN+rVV10 single point with band energies (32 atoms, 45 k-points, bands at 45 k-points): 3 s on one H100 GPU.", "r²SCAN+rVV10 single point with band energies (32 atoms, 45 k-points, bands at 30 k-points): 14 s on 4 vCPUs (Intel Xeon 6975P-C).", "Together these used 28 vCPU-minutes and 6 s of an H100."]}}